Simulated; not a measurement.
{"material": "amorphous Si₄₁C₃₁H₁₅N₁₃ at 2.603 g/cm³", "family": "covalent amorphous films", "design": {"base": "Si", "second": "H", "second_percent": 15, "third": "C", "third_percent": 31, "fourth": "N", "fourth_percent": 13, "packing": 101}, "nominal_atomic_percent": {"C": 31.0, "H": 15.0, "N": 13.0, "Si": 41.0}, "method": "One cell of this glass, which learned potentials quenched from the melt and DFT then relaxed. One cell's values scatter about the glass's. Springs hindered gas molecules from forming while it was hot, and where there is Si they also hinder any O from bonding to C or H. The density is an input. So fast a quench leaves far more dangling bonds than a real film has, and the composition may really crystallise or unmix. VASP then calculated the cells in r²SCAN+rVV10 at one k-point, without spin. A cell counts as relaxed if no force is over 0.15 eV/Å. A learned potential proposes how the ions follow a strain or a field, and directions in which it slides are pinned. That can leave one cell's modulus a fifth too high. The moduli are Voigt's averages, an upper bound. Neighbours are counted within 0.4 Å of the sum of their covalent radii but not across four-membered rings, and their means are over the atoms other than hydrogen. The mean bond length averages each kind of bond's median, and leaves out bonds to hydrogen. The formation energy is from the elements' crystals and molecules, whose runs had their own cutoff and k-meshes, with no correction. The electrons' responses are plain r²SCAN's. The spectrum is of independent electrons on a finer mesh, with the empty bands raised by HSE06's shift. The index is at 633 nm, from ε∞ in a finite field, with that spectrum's dispersion. A defect's absorption can pull a cell's index below √ε∞.", "check_against_measurements": {"summary": "Against measurements on deposited films, at their measured densities, this method's mean error, and its root-mean-square error in a change, were: Young's modulus 15% high and 31% (9 cases, and 4 with no value); index 31% high and 76% (10 cases, and 7 with no value); dielectric constant κ 4% low and 23% (13 cases, and 1 with no value). Over amorphous materials of all sorts, they were 1% high and 2% for 50 bond lengths, and 1% high and 13% for 53 coordination numbers. The index did no better than predicting no change. No formation energy or thermal conductivity was compared.", "properties": {"Young's modulus": {"bar": "missed, with an error in a change of 31%, against a bar of 22% and 143% for predicting no change", "least_change_taken_as_resolved": "37%"}, "dielectric constant κ": {"bar": "missed, with an error in a change of 23%, against a bar of 15% and 40% for predicting no change", "least_change_taken_as_resolved": "27%"}, "mean bond length": {"bar": "missed, with an error in a change of 2.7% among films, against a bar of 2% and 22% for predicting no change", "least_change_taken_as_resolved": "4%"}, "mean coordination number": {"bar": "missed, with an error in a change of 13% (15% among films), against a bar of 10% and 69% for predicting no change", "least_change_taken_as_resolved": "17%"}}, "failed": {"refractive index": "an error in a change of 76%, against a bar of 3.5% and 18% for predicting no change"}}, "atoms_in_the_cell": {"C": 35, "H": 17, "N": 15, "Si": 46}, "density_g_per_cm3": 2.603, "youngs_modulus_gpa": 220.761, "mean_coordination": 3.844, "mean_bond_length_angstrom": 1.88, "formation_energy_ev_per_atom": -0.174, "pressure_gpa": -3.938, "static_dielectric_constant": 9.42, "refractive_index": 2.445, "bulk_modulus_gpa": 119.345, "shear_modulus_gpa": 92.624, "electronic_dielectric_constant": 5.885, "hse06_gap_between_levels_at_gamma_ev": 1.222, "failures": [], "structure_from_the_learned_potential": {"cubic_cell_side_angstrom": 10.736, "positions_angstrom": {"C": [[8.018, 4.166, 0.727], [9.74, 8.001, 8.346], [10.565, 3.344, 1.93], [7.257, 0.088, 4.352], [3.493, 7.155, 5.783], [6.827, 3.856, 8.676], [0.237, 5.515, 6.746], [10.479, 2.416, 10.297], [1.028, 8.534, 10.623], [4.239, 3.699, 7.053], [4.367, 5.081, 10.07], [5.574, 2.243, 0.159], [7.834, 10.717, 7.61], [1.72, 4.22, 8.901], [0.691, 0.56, 1.51], [7.096, 2.684, 5.883], [9.001, 9.467, 0.32], [10.527, 0.093, 8.887], [4.528, 0.449, 2.513], [1.838, 0.247, 4.563], [9.232, 6.961, 1.264], [5.173, 8.745, 8.353], [7.847, 0.934, 8.966], [2.351, 2.602, 3.432], [2.608, 8.661, 2.664], [10.383, 9.145, 3.236], [2.377, 7.033, 8.338], [9.919, 5.403, 9.881], [7.076, 6.784, 9.873], [5.146, 1.054, 7.859], [7.992, 5.609, 6.679], [9.655, 3.23, 7.699], [2.41, 9.701, 7.644], [8.311, 4.946, 3.615], [10.254, 2.806, 4.712]], "H": [[0.271, 5.226, 3.804], [5.685, 5.671, 2.412], [6.357, 9.52, 1.113], [9.405, 2.121, 4.734], [5.783, 4.572, 4.478], [0.772, 0.33, 8.483], [6.79, 6.967, 4.582], [5.679, 9.789, 6.067], [6.739, 7.044, 8.865], [2.794, 3.601, 3.465], [4.041, 4.422, 6.249], [2.054, 6.242, 3.714], [4.42, 4.032, 1.864], [5.325, 6.01, 7.739], [5.824, 7.683, 2.692], [4.333, 6.461, 5.691], [7.109, 6.104, 7.099]], "N": [[10.392, 9.913, 6.167], [1.23, 8.119, 5.434], [2.595, 2.803, 0.561], [1.552, 2.897, 6.26], [9.207, 7.458, 5.4], [1.863, 6.2, 0.488], [8.223, 1.309, 1.082], [6.159, 10.105, 0.289], [6.251, 6.167, 1.724], [5.719, 8.656, 3.034], [4.729, 1.583, 4.863], [3.802, 10.584, 10.215], [6.602, 2.604, 2.94], [4.276, 7.863, 0.332], [2.466, 1.793, 8.688]], "Si": [[8.053, 6.265, 4.922], [2.564, 3.149, 7.609], [4.824, 0.639, 0.649], [1.783, 6.629, 6.605], [1.426, 9.882, 6.074], [8.718, 7.786, 10.168], [2.507, 7.834, 0.861], [5.934, 1.156, 3.651], [7.098, 2.641, 1.268], [7.85, 5.023, 9.832], [1.596, 2.683, 9.891], [9.596, 1.73, 8.865], [7.705, 0.887, 5.879], [3.644, 8.219, 7.496], [9.55, 9.772, 7.693], [4.256, 9.41, 2.722], [7.286, 9.245, 3.533], [1.506, 2.386, 1.834], [6.98, 3.707, 4.219], [3.383, 1.17, 3.881], [3.43, 0.396, 8.566], [9.954, 1.681, 1.219], [4.823, 9.161, 10.028], [10.719, 3.646, 6.267], [1.222, 2.055, 4.782], [6.301, 2.055, 9.105], [5.464, 6.486, 0.172], [9.111, 8.661, 2.086], [0.113, 6.698, 0.27], [7.969, 5.634, 1.861], [10.051, 4.148, 3.487], [0.009, 4.668, 8.454], [5.225, 2.241, 6.393], [2.587, 5.666, 9.661], [4.195, 3.56, 0.481], [1.168, 8.387, 8.768], [9.514, 6.692, 6.957], [5.181, 4.692, 8.377], [2.458, 7.556, 4.252], [10.288, 8.649, 4.915], [9.86, 3.968, 0.353], [7.839, 0.063, 10.659], [1.098, 10.106, 2.94], [7.925, 3.811, 7.183], [0.051, 10.122, 10.703], [5.987, 10.104, 7.468]]}}, "structure_relaxed_by_dft": {"cubic_cell_side_angstrom": 10.736, "positions_angstrom": {"C": [[8.022, 4.163, 0.723], [9.754, 7.99, 8.366], [10.573, 3.346, 1.924], [7.256, 0.108, 4.338], [3.495, 7.113, 5.791], [6.833, 3.858, 8.688], [0.211, 5.509, 6.745], [10.471, 2.404, 10.301], [1.03, 8.515, 10.622], [4.243, 3.701, 7.067], [4.363, 5.061, 10.06], [5.573, 2.233, 0.159], [7.85, 10.726, 7.607], [1.71, 4.207, 8.9], [0.696, 0.529, 1.496], [7.1, 2.688, 5.894], [9.006, 9.471, 0.314], [10.538, 0.08, 8.888], [4.537, 0.462, 2.518], [1.798, 0.248, 4.566], [9.235, 6.963, 1.236], [5.175, 8.758, 8.351], [7.844, 0.915, 8.968], [2.343, 2.567, 3.43], [2.63, 8.674, 2.637], [10.384, 9.133, 3.24], [2.37, 7.01, 8.332], [9.923, 5.405, 9.886], [7.066, 6.787, 9.858], [5.146, 1.053, 7.86], [7.986, 5.595, 6.687], [9.648, 3.224, 7.711], [2.407, 9.68, 7.648], [8.325, 4.969, 3.613], [10.23, 2.82, 4.706]], "H": [[0.31, 5.249, 3.795], [5.668, 5.794, 2.45], [6.284, 9.528, 1.164], [9.362, 2.159, 4.666], [5.803, 4.603, 4.506], [0.775, 0.304, 8.455], [6.728, 6.902, 4.614], [5.695, 9.802, 6.03], [6.73, 7.044, 8.847], [2.767, 3.576, 3.443], [4.042, 4.417, 6.256], [2.136, 6.226, 3.733], [4.406, 4.02, 1.876], [5.331, 6.023, 7.744], [5.89, 7.809, 2.458], [4.352, 6.439, 5.703], [7.076, 6.07, 7.079]], "N": [[10.41, 9.895, 6.176], [1.241, 8.095, 5.425], [2.593, 2.795, 0.546], [1.537, 2.9, 6.25], [9.165, 7.495, 5.421], [1.866, 6.196, 0.486], [8.213, 1.31, 1.078], [6.148, 10.095, 0.305], [6.244, 6.15, 1.686], [5.809, 8.716, 2.937], [4.725, 1.647, 4.872], [3.795, 10.572, 10.221], [6.613, 2.625, 2.939], [4.26, 7.822, 0.266], [2.458, 1.779, 8.673]], "Si": [[8.033, 6.277, 4.936], [2.556, 3.148, 7.599], [4.797, 0.623, 0.698], [1.777, 6.605, 6.576], [1.447, 9.862, 6.06], [8.716, 7.789, 10.15], [2.542, 7.853, 0.893], [5.896, 1.176, 3.635], [7.085, 2.646, 1.271], [7.848, 5.034, 9.838], [1.588, 2.668, 9.881], [9.601, 1.712, 8.869], [7.718, 0.898, 5.86], [3.651, 8.188, 7.494], [9.562, 9.757, 7.692], [4.254, 9.471, 3.332], [7.317, 9.288, 3.457], [1.519, 2.354, 1.83], [6.978, 3.716, 4.216], [3.399, 1.118, 3.897], [3.43, 0.378, 8.577], [9.946, 1.663, 1.234], [4.829, 9.158, 10.045], [10.698, 3.641, 6.264], [1.199, 2.041, 4.767], [6.297, 2.045, 9.121], [5.439, 6.483, 0.146], [9.135, 8.657, 2.075], [0.146, 6.7, 0.281], [7.957, 5.631, 1.854], [10.075, 4.172, 3.478], [0.005, 4.66, 8.452], [5.222, 2.249, 6.395], [2.582, 5.654, 9.664], [4.194, 3.547, 0.486], [1.194, 8.384, 8.771], [9.494, 6.698, 6.97], [5.185, 4.694, 8.38], [2.521, 7.588, 4.223], [10.296, 8.639, 4.915], [9.861, 3.959, 0.355], [7.816, 0.048, 10.675], [1.151, 10.039, 2.928], [7.922, 3.804, 7.192], [0.064, 10.113, 10.7], [5.981, 10.109, 7.446]]}}, "run_times": ["melt and quenches on learned NEPs in LAMMPS, and an anneal on PET-MAD-S 1.6, 6 runs (109 to 114 atoms): 4,780 to 7,655 s each on 4 vCPUs (AMD EPYC).", "r²SCAN+rVV10 relaxation in VASP, 6 runs (109 to 114 atoms): 275 to 809 s each on 16 vCPUs (AMD EPYC, Intel Xeon).", "r²SCAN response to a field in VASP, 4 runs (109 to 114 atoms): 779 to 1,224 s each on 16 vCPUs (AMD EPYC, Intel Xeon).", "r²SCAN+rVV10 force constants in VASP, 3 runs (109 to 113 atoms): 665 to 748 s each on 16 vCPUs (AMD EPYC).", "r²SCAN+rVV10 elastic constants in VASP, 6 runs (109 to 114 atoms): 493 to 805 s each on 16 vCPUs (AMD EPYC, Intel Xeon).", "HSE06 levels in VASP, 4 runs (109 to 114 atoms): 111 to 157 s each on 16 vCPUs (AMD EPYC, Intel Xeon).", "r²SCAN optical spectrum in VASP, 4 runs (109 to 114 atoms): 345 to 436 s each on 16 vCPUs (AMD EPYC).", "r²SCAN+rVV10 force constants in VASP, with no result: 414 s on 16 vCPUs (AMD EPYC)."]}